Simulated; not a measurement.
{"formula": "BaAl2TeO6", "space_group": "C2/c", "property": "Bader charges", "method": {"name": "r²SCAN, with Bader's analysis of the density", "program": "our DFT code", "known_error": "In our tests on over 100 crystals, our DFT code's and VASP's mean charges of an element differed by 0.01 e in the median, and by about 0.3 e at most, in perchlorates, where our DFT code's match a calculation with all the electrons."}, "notes": ["Sites are numbered by element in the order of the structure's list, and are given only where an element's atoms differ by 0.05 e or more.", "A Bader charge is not an oxidation state: in a salt it's usually smaller, and in an alloy it also counts how the atoms share the space.", "Our own script averages the atoms' charges, and gives any maximum of the density on a bond between two like atoms of a non-metal or metalloid to those atoms.", "The values leave out spin–orbit coupling.", "The remaining notes are on the crystal's structure and ground state.", "The gap in r²SCAN is typically 20 to 30% too narrow, by our tests."], "structure": {"cell": {"a": 10.567, "b": 10.021, "c": 5.891, "beta": 106.76}, "sites": [["Ba", "4e", 0, 0.1487, 0.25], ["Al", "8f", 0.2286, 0.0913, 0.809], ["Te", "4e", 0, 0.6423, 0.25], ["O", "8f", 0.1098, 0.3489, 0.1002], ["O", "8f", 0.1168, 0.2276, 0.6886], ["O", "8f", 0.1898, 0.0115, 0.0504]], "relaxed_in": "r²SCAN", "starting_structure": "a calculated one from the Alexandria database"}, "values": {"mean_charges_e": {"Ba": 1.61, "Al": 2.56, "Te": 2.46, "O": -1.53}, "charges_of_unlike_sites_e": {"O1": -1.49, "O2": -1.43, "O3": -1.68}, "mean_basin_volumes_Å3": {"Ba": 23.0, "Al": 3.7, "Te": 17.6, "O": 16.9}}, "ground_state": {"method": "r²SCAN", "program": "our DFT code", "energy_above_hull_meV_per_atom": 96, "magnetic_order": "none"}, "run_times": {"this_property": ["Our DFT code, r²SCAN single point with Bader charges (20 atoms, 144 k-points): 12 s on 16 vCPUs (AMD EPYC)."]}}